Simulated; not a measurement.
{"formula": "Na2U2S5", "space_group": "Cmce", "property": "magnetic ordering temperature, exchange couplings and magnons", "method": {"name": "r²SCAN fit to collinear orders' energies, with a classical Monte Carlo", "program": "The DFT code and UppASD 6.0.2", "known_error": "Our tests had too few crystals with such spins to give its error."}, "notes": ["The couplings are from the energies of collinear orders, with the relaxed crystal held. 21 runs were made, in cells of up to 36 atoms. The k-meshes have 24 to 60 points.", "The Curie–Weiss temperature is much rougher than an ordering temperature, and can have the wrong sign where couplings compete.", "With the same couplings, quantum spins S would have mean-field and Curie–Weiss temperatures (S + 1)/S times as large as these classical ones.", "The remaining notes are on the crystal's structure and ground state.", "A partly filled 5f shell has several states in r²SCAN, and a calculation can end in one that is up to 0.1 eV per atom above the lowest, with another gap and another ranking of the magnetic orders.", "The ground state's moments on uranium are the spins alone, without the orbital moments that spin–orbit coupling brings. The real moments on uranium, and their order, may be quite different, or they may vanish.", "r²SCAN puts the filled 5f levels of uranium too high and the empty ones too low, so the real gap may be much wider than r²SCAN's.", "With spin–orbit coupling a gap in r²SCAN is usually too narrow, so it needn't be nearer the real one than the gap without.", "r²SCAN can choose the wrong magnetic order, or give one to a crystal that really has none."], "caution": "Some of these results are doubtful; see the notes after them.", "values": {"neel_temperature_K": null}, "structure": {"cell": {"a": 13.929, "b": 7.61, "c": 7.636}, "sites": [["Na", "8d", 0.2039, 0, 0], ["U", "8f", 0, 0.1626, 0.3375], ["S", "4a", 0, 0, 0], ["S", "16g", 0.1238, 0.1459, 0.6447]], "relaxed_in": "r²SCAN", "starting_structure": "a calculated one from the Alexandria database"}, "ground_state": {"method": "r²SCAN", "program": "dft", "energy_above_hull_meV_per_atom": 52, "magnetic_order": "antiferromagnetic"}, "notes_on_the_results": {"notes": ["The fit is too poor for any of the figures below to be given as a value. Such a misfit comes from couplings of more than two spins, from orbitals that are filled differently in different orders, or from longer couplings than could be fitted.", "They are fitted to E = −Σ J e·e over pairs of unit vectors, so a positive J favours parallel spins. There are 7 couplings, out to 7.3 Å, which take in those of longer bonds. Of the couplings, 6 are too small to tell from none, and taken as none. The fit misses the energies by 15 meV per spin, where those energies span 53 meV per spin. The spins are U 2.0 μB, by the orders' net moments. Spin–orbit coupling is left out, and the functional describes the f moments of U badly, so what follows may be far from the truth.", "The chief couplings in meV, each with the first atom's number of such neighbours: U–U +16.7 (1 at 5.72 Å).", "All of one atom's couplings add up to: U +16.7 meV.", "In the model this order is stable against every small turn, so no spiral, canting or other order lies lower.", "In a classical Monte Carlo (UppASD) it is disordered even at a twenty-fifth of the 65 K of mean field, so no ordering temperature or magnons are given. Its couplings of over a twentieth of the strongest join the spins only into small groups. The Curie–Weiss temperature is +65 K for these classical spins.", "The remaining notes are on the crystal's structure and ground state.", "Against the structure on which the magnetic orders were first compared, the lowest one's relaxation strains the crystal by up to 1.3% and shifts atoms by up to 0.08 Å.", "The ground state's band edges weren't searched for again with spin–orbit coupling, so its gap with that may be too wide."]}, "run_times": {"this_property": ["r²SCAN single point, 18 runs (spin-polarised): from 24 s to 74 s (both of those: 36 atoms, 24 k-points) on 16 vCPUs (Intel Xeon), summing to 14 min.", "r²SCAN single point, 3 runs (18 atoms, 60 k-points, spin-polarised): 67 to 92 s each on 4 vCPUs (Intel Xeon), summing to 4.2 min.", "UppASD, classical Heisenberg Monte Carlo temperature scan with the model's ground state and spin waves (8 spins and 4 couplings per cell, supercells of some thousands of spins): 6 s on 16 vCPUs (Intel Xeon).", "Together these used 4.2 vCPU-hours."]}}